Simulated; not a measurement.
{"formula": "C9H4N3OSTl", "space_group": "P2_1/c", "property": "electric field gradients and quadrupole couplings", "method": {"name": "r²SCAN+rVV10", "program": "dft", "known_error": "In our tests on 74 crystals, 83 quadrupole couplings of various elements lay typically 10% from the measured ones, and within 25% four times in five, though small ones can be far off."}, "notes": ["The gradients are for atoms at rest. Vzz is the tensor's principal value of largest size. A coupling is the size of eQVzz/h, for the isotope's tabulated quadrupole moment Q (Stone, IAEA, INDC(NDS)-0833, 2021). A site's number counts its element's sites in the structure's order.", "Spin–orbit coupling is left out, which can move the gradients at and beside Tl. In our tests it moved some heavy elements' by next to nothing, and Bi's in Bi₂Se₃ by over half.", "We haven't compared a gradient at Tl with measurement, so the known error doesn't cover it.", "Our tests had no ²H, and no ¹⁴N in a molecule. Where water or a CH₃, NH₃ or NH₄ group turns, a measured coupling is an average, and can be far smaller.", "The remaining notes are on the crystal's structure and ground state.", "The gap in r²SCAN+rVV10 is typically 20 to 30% too narrow, by our tests."], "caution": "Some of these results are doubtful; see the notes after them.", "structure": {"cell": {"a": 14.817, "b": 4.201, "c": 15.276, "beta": 88.3}, "sites": [["Tl", "4e", 0.0962, 0.1925, 0.0961], ["C", "4e", 0.0891, 0.0544, 0.3288], ["C", "4e", 0.1546, 0.6732, 0.8518], ["C", "4e", 0.2224, 0.7155, 0.2899], ["C", "4e", 0.2932, 0.61, 0.164], ["C", "4e", 0.3105, 0.6033, 0.0736], ["C", "4e", 0.3505, 0.0586, 0.7199], ["C", "4e", 0.384, 0.0686, 0.5412], ["C", "4e", 0.4243, 0.2307, 0.6873], ["C", "4e", 0.4406, 0.233, 0.5974], ["O", "4e", 0.083, 0.7275, 0.9817], ["N", "4e", 0.0325, 0.2408, 0.3196], ["N", "4e", 0.1498, 0.6926, 0.4302], ["N", "4e", 0.2219, 0.736, 0.7057], ["H", "4e", 0.2673, 0.7336, 0.03], ["H", "4e", 0.3979, 0.0754, 0.4712], ["H", "4e", 0.4671, 0.1376, 0.2308], ["H", "4e", 0.4974, 0.1327, 0.0706], ["S", "4e", 0.3118, 0.0176, 0.8275]], "relaxed_in": "r²SCAN+rVV10", "starting_structure": "a measured one from the Crystallography Open Database"}, "values": {"sites": {"Tl": {"Vzz_1e21_V_per_m2": 9.81, "asymmetry": 0.89}, "C1": {"Vzz_1e21_V_per_m2": -3.59, "asymmetry": 0.09}, "C2": {"Vzz_1e21_V_per_m2": 1.7, "asymmetry": 0.22}, "C3": {"Vzz_1e21_V_per_m2": -2.28, "asymmetry": 0.24}, "C4": {"Vzz_1e21_V_per_m2": -2.23, "asymmetry": 0.46}, "C5": {"Vzz_1e21_V_per_m2": 2.73, "asymmetry": 0.23}, "C6": {"Vzz_1e21_V_per_m2": -2.46, "asymmetry": 0.08}, "C7": {"Vzz_1e21_V_per_m2": 2.78, "asymmetry": 0.07}, "C8": {"Vzz_1e21_V_per_m2": 2.33, "asymmetry": 0.29}, "C9": {"Vzz_1e21_V_per_m2": 2.7, "asymmetry": 0.11}, "O": {"Vzz_1e21_V_per_m2": -19.0, "asymmetry": 0.97, "isotope": "17O", "quadrupole_coupling_size_MHz": 11.8, "highest_NQR_line_MHz": 3.13}, "N1": {"Vzz_1e21_V_per_m2": -7.73, "asymmetry": 0.27, "Vzz_axis": "towards a neighbouring C", "isotope": "14N", "quadrupole_coupling_size_MHz": 3.82, "highest_NQR_line_MHz": 3.12}, "N2": {"Vzz_1e21_V_per_m2": -11.2, "asymmetry": 0.11, "Vzz_axis": "at 69° to its shortest bond (to O)", "isotope": "14N", "quadrupole_coupling_size_MHz": 5.53, "highest_NQR_line_MHz": 4.3}, "N3": {"Vzz_1e21_V_per_m2": -6.96, "asymmetry": 0.18, "Vzz_axis": "at 56° to its shortest bond (to C)", "isotope": "14N", "quadrupole_coupling_size_MHz": 3.44, "highest_NQR_line_MHz": 2.73}, "H1": {"Vzz_1e21_V_per_m2": 2.79, "asymmetry": 0.07, "isotope": "2H", "quadrupole_coupling_size_MHz": 0.193, "highest_NQR_line_MHz": 0.148}, "H2": {"Vzz_1e21_V_per_m2": 2.9, "asymmetry": 0.06, "isotope": "2H", "quadrupole_coupling_size_MHz": 0.2, "highest_NQR_line_MHz": 0.153}, "H3": {"Vzz_1e21_V_per_m2": 2.86, "asymmetry": 0.07, "isotope": "2H", "quadrupole_coupling_size_MHz": 0.198, "highest_NQR_line_MHz": 0.152}, "H4": {"Vzz_1e21_V_per_m2": 2.9, "asymmetry": 0.07, "isotope": "2H", "quadrupole_coupling_size_MHz": 0.2, "highest_NQR_line_MHz": 0.154}, "S": {"Vzz_1e21_V_per_m2": 16.8, "asymmetry": 0.84, "isotope": "33S", "quadrupole_coupling_size_MHz": 28.2, "highest_NQR_line_MHz": 15.7}}}, "ground_state": {"method": "r²SCAN+rVV10", "program": "dft", "energy_above_hull_meV_per_atom": 364, "magnetic_order": "none"}, "notes_on_the_results": {"notes": ["By Löwdin's projections, N1's p orbital along the axis of Vzz holds 1.46 electrons, and the two across it 1.11 each on average; N2's p orbital along the axis of Vzz holds 1.52 electrons, and the two across it 1.02 each on average; N3's p orbital along the axis of Vzz holds 1.53 electrons, and the two across it 1.18 each on average. These counts move charge from anions to cations, so they compare only between sites with like neighbours, and to about 0.03 electron. In our tests such counts followed large changes of a gradient, but not always those of about 10%.", "Where the asymmetry is near 1, Vzz's sign and axis say little."]}, "run_times": {"this_property": ["r²SCAN+rVV10 single point with electric field gradients (76 atoms, 40 k-points): 45 s on 16 vCPUs (AMD EPYC).", "r²SCAN+rVV10 single point (76 atoms, 40 k-points): 69 s on 16 vCPUs (AMD EPYC).", "Together these used 30 vCPU-minutes."]}}